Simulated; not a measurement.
{"formula": "RbTlS", "space_group": "P3m1", "property": "Bader charges", "method": {"name": "r²SCAN+rVV10, with Bader's analysis of the density", "program": "our DFT code", "known_error": "In our tests on over 100 crystals, our DFT code's and VASP's mean charges of an element differed by 0.01 e in the median, and by about 0.3 e at most, in perchlorates, where our DFT code's match a calculation with all the electrons."}, "notes": ["A Bader charge is not an oxidation state: in a salt it's usually smaller, and in an alloy it also counts how the atoms share the space.", "Our own script averages the atoms' charges, and gives any maximum of the density on a bond between two like atoms of a non-metal or metalloid to those atoms.", "The values leave out spin–orbit coupling.", "The remaining notes are on the crystal's structure and ground state.", "The gap in r²SCAN+rVV10 is typically 20 to 30% too narrow, by our tests."], "caution": "The crystal's structure or ground state is in some doubt; see the notes after the results.", "values": {"mean_charges_e": {"Rb": 0.76, "Tl": 0.34, "S": -1.1}, "mean_basin_volumes_Å3": {"Rb": 29.7, "Tl": 37.0, "S": 33.1}}, "structure": {"cell": {"a": 4.273, "c": 6.312}, "sites": [["Rb", "1a", 0, 0, 0], ["Tl", "1b", "1/3", "2/3", 0.4557], ["S", "1c", "2/3", "1/3", 0.6819]], "relaxed_in": "r²SCAN+rVV10", "starting_structure": "a calculated one, made by putting other elements into a structure from the Materials Project or the Crystallography Open Database and relaxing it with the learned potential PET-OMat"}, "ground_state": {"method": "r²SCAN+rVV10", "program": "our DFT code", "energy_above_hull_meV_per_atom": 45, "magnetic_order": "none"}, "notes_on_the_results": {"notes": ["The remaining notes are on the crystal's structure and ground state.", "The crystal lies 45 meV per atom above another structure of this formula, one from OQMD in space group Pnma."]}, "run_times": {"this_property": ["Our DFT code, r²SCAN+rVV10 single point with Bader charges (3 atoms, 450 k-points): 8 s on 4 vCPUs (Intel Xeon)."]}}